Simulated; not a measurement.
{"formula": "FrFe(SeO4)2", "space_group": "R-3", "property": "electric field gradients and quadrupole couplings", "method": {"name": "r²SCAN+U (U = 2.5 eV on Fe)", "program": "dft", "known_error": "In our tests on 74 crystals, none a known magnet or with a U, 83 quadrupole couplings lay typically 10% from the measured ones, but small ones can be far off, and in four salts with nearly degenerate d orbitals Fe's Mössbauer splittings were mostly 1.6 to 3 times too large."}, "notes": ["The gradients are for atoms at rest. Vzz is the tensor's principal value of largest size. A coupling is the size of eQVzz/h, for the isotope's tabulated quadrupole moment Q (Stone, IAEA, INDC(NDS)-0833, 2021). A site's number counts its element's sites in the structure's order.", "We haven't compared a gradient at Fr with measurement, so the known error doesn't cover it.", "The gradients are those of the magnetic state, whose order, uneven filling of the orbitals or slight distortion can give a site a gradient or an asymmetry that the structure's symmetry forbids. Where it makes a site's atoms differ, the largest is given. An NQR line leaves out the hyperfine field of that order, which would split it.", "The values leave out spin–orbit coupling.", "The remaining notes are on the crystal's structure and ground state.", "Rough estimates, from structures that learned potentials relaxed, put some other structures of this formula higher, and DFT didn't calculate them.", "Nearly all the compounds of Fr from which the hull is built are copies of like elements' compounds, so a missing competing phase is likelier than usual.", "In our tests on oxides, the gap in r²SCAN with a U missed measured ones by 0.5 eV on average, and was about as often too wide as too narrow.", "r²SCAN+U can choose the wrong magnetic order, or give one to a crystal that really has none."], "caution": "The crystal's structure or ground state is in some doubt; see the notes after the results.", "structure": {"cell": {"a": 5.056, "c": 27.849}, "sites": [["Fr", "3a", 0, 0, 0], ["Fe", "3b", 0, 0, 0.5], ["Se", "6c", 0, 0, 0.2281], ["O", "6c", 0, 0, 0.2863], ["O", "18f", 0.0076, 0.3751, 0.8757]], "relaxed_in": "r²SCAN+U (U = 2.5 eV on Fe)", "starting_structure": "a guess, made by putting other elements into another crystal's structure, with its cell estimated from like compounds, by learned potentials and a fit to DFT's volumes"}, "values": {"sites": {"Fr": {"Vzz_1e21_V_per_m2": 14.0, "asymmetry": 0.0}, "Fe": {"Vzz_1e21_V_per_m2": -0.27, "asymmetry": 0.06}, "Se": {"Vzz_1e21_V_per_m2": -5.92, "asymmetry": 0.0}, "O1": {"Vzz_1e21_V_per_m2": 17.9, "asymmetry": 0.0, "Vzz_axis": "along c (towards a neighbouring Se)", "isotope": "17O", "quadrupole_coupling_size_MHz": 11.1, "highest_NQR_line_MHz": 3.32}, "O2": {"Vzz_1e21_V_per_m2": 17.5, "asymmetry": 0.22, "Vzz_axis": "towards a neighbouring Se", "isotope": "17O", "quadrupole_coupling_size_MHz": 10.8, "highest_NQR_line_MHz": 3.22}}}, "ground_state": {"method": "r²SCAN+U", "program": "dft", "energy_above_hull_meV_per_atom": 0, "magnetic_order": "antiferromagnetic", "kind_of_order_is_decided_in_this_method": false}, "notes_on_the_results": {"notes": ["By Löwdin's projections, O1's p orbital along the axis of Vzz holds 1.37 electrons, and the two across it 1.81 each on average; O2's p orbital along the axis of Vzz holds 1.39 electrons, and the two across it 1.82 each on average. These counts move charge from anions to cations, so they compare only between sites with like neighbours, and to about 0.03 electron. In our tests such counts followed large changes of a gradient, but not always those of about 10%.", "The remaining notes are on the crystal's structure and ground state.", "The magnetic order is undecided, since the lowest states are too close to rank with confidence.", "The gap depends on the order: in r²SCAN+U and on the same k-points, another state, with a net moment of 5.0 μB per formula unit, has a gap that is 0.10 eV narrower."]}, "run_times": {"this_property": ["r²SCAN+U single point with electric field gradients (24 atoms, 128 k-points, spin-polarised): 2.3 min on 16 vCPUs (Intel Xeon).", "r²SCAN+U single point (24 atoms, 128 k-points, spin-polarised): 2.2 min on 16 vCPUs (Intel Xeon).", "Together these used 71 vCPU-minutes."]}}